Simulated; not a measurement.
{"title": "A matched pair for the selective deposition of ZrO₂: Zr(NMe₂)₄, with BuSH as the inhibitor, on Cu(111) and on ZrO₂", "precursor": "Zr(NMe₂)₄ [tetrakis(dimethylamido)zirconium]", "inhibitor": "BuSH [butanethiol]", "co-reactant": "H₂O [water]", "series": ["Selective deposition: Zr(NMe₂)₄ [tetrakis(dimethylamido)zirconium], after each inhibitor, on two surfaces. The first is bare Cu(111), and the second is hydroxylated monoclinic ZrO₂(-111), with 4.5 bridging OH per nm²"], "method": "Plane-wave PAW DFT, on periodic slabs. Learned potentials quenched any glass and proposed the poses and paths, and r²SCAN+rVV10 refined the lowest, so it gives the structures, bond lengths and charges. The other functionals' energies are single points on those structures, with hybrids only where the slab has a gap. A lower pose or path may exist, and only a few sorts of first reaction were searched. On a layer those were up to three sorts at what is left of the surface, and one attack on the inhibitor.", "known_errors": "Such calculations failed our test of whether they predict a measured selectivity. A kinetic rule, which we fixed beforehand, turned their energies into a call of growth on one surface, on the other, or with no selectivity. It was right for 22 of 50 published cases (44%), where always saying “no selectivity” is right for 25. Of the 25 selective cases it got 6 and had 3 backwards, and it called 9 of the other 25 selective. Where all the functionals agreed it was right for 19 of 38. On 24 further cases it got 11, as does that same guess. This tests the slabs, the energies and that rule together, and says nothing of any one energy's accuracy. The simpler comparisons of rates that are given here weren't tested themselves, and neither they nor the methods' agreement should be read as a forecast of whether or where a film grows. Each surface is one small, ideal patch, which is taken to stay as it is. A rate is that of the most reactive site that was found, however scarce, so a face with few such sites can seem as reactive as one with many. Steps, grain boundaries, dirt, later reactions, the precursor's decomposition in the gas and the growth of nuclei are left out, so a ratio of first steps' rates isn't a film's selectivity. This method's transition states missed our check against measurements: r²SCAN+rVV10 put 18 of 19, mostly of small molecules on silicon and metals, lower against the gas than experiments do, and was off by 0.38 eV on average (76% of their mean size, or 3.7 decades in a rate at 250 °C), and rev-vdW-DF2 by 0.30 eV (59%). A second check judged r²SCAN+rVV10's mean errors by pass marks that we fixed beforehand. Its measurements are mostly of small molecules, and its desorptions mostly of weakly bound ones, near 200 K. The 55 free-energy barriers to desorption from metals were 22% off, mostly too high, which passes, but is no better than guessing one value for all (rev-vdW-DF2 was 30% off, mostly too low, and misses). Without Au and Ag r²SCAN+rVV10's error is 32%, which would miss. The 31 on bare oxides and graphite were 18% off, which passes (rev-vdW-DF2 was 29% off, and misses). The 20 prefactors of desorption were 1.5 decades off, mostly too high, which only just passes, but is no better than guessing one value for all. The 16 free-energy barriers to a first reaction on metals were 26% off, mostly too low, which misses (rev-vdW-DF2 was 26% off, mostly too low, and misses). The 14 free-energy barriers to a layer's decomposition on metals were 51% off, mostly too high, which misses, and is no better than guessing one value for all (rev-vdW-DF2 was 50% off, and misses). The worst was four times too high, in a perfect layer that left its fragments no free site, and 3 more layers gave no value. The 10 chances that a precursor reacts at a collision were 4.2 decades off, too high in 8, which misses, and is no better than guessing one value for all (rev-vdW-DF2 was 4.0 decades off, too high in 8, and misses). About half of those references are our estimates from the dose that saturates a face, whereas the calculation is for its best site. The 12 chances that H₂ or CH₄ reacts at a collision with a metal were 1.6 decades off, too high in 12, which passes (rev-vdW-DF2 was 1.0 decades off, too high in 10, and passes). The 43 full layers' densities were 27% off, which misses. On metals the outcome was right for 42 of 43 molecules that react on heating, and 18 of 27 that leave whole, which misses. Another 5 of its slowest cases hadn't ended. No rate was checked for a precursor of Mo, Ru or Hf, on a native oxide, or for any precursor on a layer.", "definitions": "Energies are electronic ones, in eV, with no zero-point term. A binding energy, a top and a reaction energy count from the surface and the molecule apart, and are negative where they lie lower. A reaction's top is its highest saddle, or what stands in for one, and its products may lie higher still. Its barrier is that top above the whole molecule's bound state, as it's given. No barrier was searched between that state and the gas or a path's start, so the desorption barrier is taken as the binding's size. A reaction's values are those of the site where its path was followed, and its product may lie lower at another. A table of the fastest reaction's rates takes each method's own fastest at each temperature. But on a layer each reaction's way in from the gas was followed too, and gives the top where it's the harder step. A layer's loss counts from the intact layer, with any co-reactant apart. It's that of one of the better-held molecules, so a weaker one may go sooner, and the last ones later. A method that has no value for it is given r²SCAN+rVV10's in the fates. Those and the uptakes are a freshly dosed layer's, before any co-reactant. A star marks what is bound to the surface, and ·H a molecule or ligand that has taken up a hydrogen.", "rates": {"about": "Rates are by transition-state theory, from each named method's energies on r²SCAN+rVV10's structures, with a value for each temperature. The spread is the range of the methods' logarithms. rev-vdW-DF2 and optB88-vdW are close kin, so their agreement shows little. Gases are ideal, with their translation, rigid rotation, symmetry number and spin. Calculated vibrations are r²SCAN+rVV10's harmonic ones, of the whole molecule and of the surface's light atoms that it engages. A small imaginary one counts as real, and any under 50 cm⁻¹ is raised to that. Estimated vibrations come from a rule of ours, which turns a gas's rigid motions into soft vibrations and is fitted to calculated ones, so their prefactors are only typical ones. On 919 calculated states, most of them outside that fit, it misses the free energy's thermal part by 12% on average (about 13-fold in a rate at 280 °C), and by far more with bulky ligands, so it's shifted to match a like calculated state where there is one. For a bulky precursor that is bonded or reacting on an insulator's layer, that shift instead comes from fits of ours to how tightly its structure is held, made on about 4,000 calculated states. With each face left out in turn, they miss those states' thermal part by 5% on average (about threefold in a rate at 250 °C). They're less sure in the most crowded states, and at a top that is no saddle. On a conductor's layer the same fits are used, and are less sure, since they were made on insulators. They're corrected there by half of their mean miss on the clean face, for that precursor or else for others. Every site is taken to cover 0.2 nm², to match the calculated one, to ignore its neighbours and to trap each molecule that strikes it while it's empty. Desorption follows from that by detailed balance. “At once” marks a constant over kT/h, about 10¹³ s⁻¹, where this theory fails and no spread is given. A reaction's rate is how fast an unreacted site is converted for good, if that were its only reaction. A product can fall back until its by-product leaves, or until a further step uses it up, which is assumed to take a second. Only the time that a site spends unreacted is counted, so a rate can exceed that step's. A reaction with no barrier, whose product lies below the bound molecule, is taken straight from the gas, with no wait as that molecule, so its rate is an upper limit. A layer's group that leaves as a molecule counts as lost only once it's in the gas. An H atom that splits off an arriving molecule on a metal is assumed not to return. The rate includes the wait for a molecule, so it can't exceed the collisions, and methods that all reach that limit may still differ on the barrier. Tunnelling, other conformers and a weakly bound molecule's free gliding are left out, so the spread isn't the whole error. These are single steps on an ideal face, and not rates of growth.", "celsius": [150, 250, 350], "pressures_Pa": {"precursor": 10, "inhibitor": 100, "co-reactant": 100}}, "surfaces": {"Cu(111)": {"is": "bare Cu(111)", "work_function_eV": {"r²SCAN+rVV10": 4.93}}, "ZrO₂": {"is": "hydroxylated monoclinic ZrO₂(-111), with 4.5 bridging OH per nm²", "note": "Every OH bridges two Zr, whereas half of those on the like face of HfO₂ are terminal, so the two differ in their sites as well as their cation.", "slab's_band_edges_from_the_vacuum_eV": {"r²SCAN+rVV10": {"highest_filled": -6.52, "lowest_empty": -2.09}, "HSE06-D3(BJ)": {"highest_filled": -7.22, "lowest_empty": -1.67}}}}, "precursor_on_the_clean_surfaces": {"Cu(111)": {"cell": "0.88 nm², 64 atoms before the gas, 4×4 k-points and 510 eV", "doubts": ["Some of these results are doubtful; see the notes after them."], "whole_molecule": {"held_by": "2 bonds between its N and the face's Cu and 4 bonds between its Zr and the face's Cu", "shortest_distances_Å": {"its N to the face's Cu": 2.04, "its Zr to the face's Cu": 2.91}, "its_most_stretched_bond": "Zr–N, by 12%", "bader_charge_of_the_bound_molecule_e": 0.05, "binding_energy_eV": {"r²SCAN+rVV10": -2.07, "rev-vdW-DF2": -1.43, "optB88-vdW": -1.67, "spread": "0.64 eV (31%)"}, "vibrations": "calculated", "desorption": {"log10_prefactor_per_second_at_250_C": 22.5, "log10_rate_constant_per_second": {"r²SCAN+rVV10": [-1.3, 3.3, 6.3], "rev-vdW-DF2": [6.3, 9.4, 11.5], "optB88-vdW": [3.4, 7.1, 9.6], "spread": [7.6, 6.1, 5.2]}}}, "fastest_reaction_by_r²SCAN+rVV10_at_250_C": {"equation": "Zr(NMe₂)₄ → C₈H₂₃N₄Zr* + H*, by C–H scission", "doubts": ["Some of these results are doubtful; see the notes after them."], "sort": "scission of one of its C–H bonds", "lengths_at_its_top_Å": {"C–H, parting": 1.68}, "bader_charge_of_the_gas's_atoms_at_its_end_e": 0.09, "reaction_energy_eV": {"r²SCAN+rVV10": -1.49, "rev-vdW-DF2": -0.93, "optB88-vdW": -1.11, "spread": "0.56 eV (38%)"}, "vibrations": "calculated and estimated", "log10_prefactor_per_second_at_250_C": 14.3, "notes_on_the_results": {"doubts": ["By r²SCAN+rVV10 at 250 °C its H could return within a second, so its rate holds only if that H is carried off.", "On its path the molecule comes near its periodic image, so the values include that contact.", "Its reaction energy is that of a lower form of the product, to which no way was calculated."]}}, "other_reactions": [{"equation": "Zr(NMe₂)₄ → Zr(NMe₂)₃* + NMe₂*", "doubts": ["Some of these results are doubtful; see the notes after them."], "r²SCAN+rVV10": {"reaction_energy_eV": -1.8}, "notes_on_the_results": {"doubts": ["At 250 °C its product mostly falls back.", "On its path the molecule comes near its periodic image, so the values include that contact.", "Its reaction energy is that of a lower form of the product, to which no way was calculated."]}}], "notes_on_the_results": {"doubts": ["The bound molecule comes within 2.7 Å of its periodic image, so its energy includes that contact."]}}, "ZrO₂": {"cell": "1.33 nm², 126 atoms before the gas, 1×1 k-points and 540 eV", "doubts": ["Some of these results are doubtful; see the notes after them."], "whole_molecule": {"held_by": "2 bonds between its Zr and the face's O, 2 bonds between its N and the face's Zr and 1 hydrogen bond between its N and the face's H", "shortest_distances_Å": {"its Zr to the face's O": 2.18, "its N to the face's Zr": 2.41, "its N to the face's H": 1.94}, "its_most_stretched_bond": "Zr–N, by 14%", "bader_charge_of_the_bound_molecule_e": 0.07, "binding_energy_eV": {"r²SCAN+rVV10": -3.07, "rev-vdW-DF2": -2.44, "optB88-vdW": -2.83, "HSE06-D3(BJ)": -3.25, "ωB97M-V": -3.32, "spread": "0.88 eV (29%)"}, "vibrations": "calculated", "desorption": {"log10_prefactor_per_second_at_250_C": 25.5, "log10_rate_constant_per_second": {"r²SCAN+rVV10": [-9.2, -2.6, 1.9], "rev-vdW-DF2": [-1.7, 3.5, 7.0], "optB88-vdW": [-6.4, -0.2, 3.9], "HSE06-D3(BJ)": [-11.4, -4.3, 0.5], "ωB97M-V": [-12.2, -5.0, -0.1], "spread": [10.5, 8.5, 7.1]}}}, "fastest_reaction_by_r²SCAN+rVV10_at_250_C": {"equation": "O–H* + Zr(NMe₂)₄ → O–Zr(NMe₂)₃* + HNMe₂", "doubts": ["Its top is the highest structure on the lowest way through all that DFT's search calculated, and may be no true saddle.", "Some of these results are doubtful; see the notes after them."], "sort": "exchange of its NMe₂ with the face's O–H", "lengths_at_its_top_Å": {"O–H, parting": 1.18, "H–N, forming": 1.37, "Zr–O, forming": 2.15}, "reaction_energy_with_the_by_product_in_the_gas_eV": {"r²SCAN+rVV10": -3.21, "rev-vdW-DF2": -2.76, "optB88-vdW": -3.01, "HSE06-D3(BJ)": -3.55, "ωB97M-V": -3.41, "spread": "0.79 eV (25%)"}, "desorption_barrier_of_the_by_product_eV": {"r²SCAN+rVV10": 0.7, "rev-vdW-DF2": 0.63, "optB88-vdW": 0.76, "HSE06-D3(BJ)": 0.72, "ωB97M-V": 0.69, "spread": "0.13 eV (19%)"}, "vibrations": "calculated", "log10_prefactor_per_second_at_250_C": 13.0, "notes_on_the_results": {"doubts": ["An approximate top stands in for its transition state, so its rate is rough."]}}, "other_reactions": [{"equation": "Zr(NMe₂)₄ → Zr(NMe₂)₃* + NMe₂*, with further changes of bonds", "doubts": ["Some of these results are doubtful; see the notes after them."], "r²SCAN+rVV10": {"reaction_energy_eV": -4.16}, "notes_on_the_results": {"doubts": ["Another proposed path, which might be lower, came to nothing in DFT.", "Bonds other than its own changed too, and the energies include that.", "A path with a saddle 0.12 eV lower was passed over, for its poorer product or its other stages."]}}], "notes_on_the_results": {"doubts": ["The face has rearranged under the bound molecule, in that 1 of its Zr–O bonds parted. The binding includes that, and no barrier to it was searched for."]}}}, "inhibitor_on_the_clean_surfaces": {"Cu(111)": {"cell": "0.88 nm², 64 atoms before the gas, 4×4 k-points and 510 eV", "whole_molecule": {"held_by": "1 bond between its S and the face's Cu", "shortest_distances_Å": {"its S to the face's Cu": 2.34}, "bader_charge_of_the_bound_molecule_e": 0.05, "binding_energy_eV": {"r²SCAN+rVV10": -1.14, "rev-vdW-DF2": -0.9, "optB88-vdW": -1.0, "spread": "0.24 eV (21%)"}, "vibrations": "calculated", "desorption": {"log10_prefactor_per_second_at_250_C": 17.3, "log10_rate_constant_per_second": {"r²SCAN+rVV10": [4.6, 7.0, 8.7], "rev-vdW-DF2": [7.4, 9.3, 10.6], "optB88-vdW": [6.3, 8.4, 9.9], "spread": [2.8, 2.3, 1.9]}}}, "fastest_reaction_by_r²SCAN+rVV10_at_250_C": {"equation": "BuSH → SBu* + H*, by S–H scission", "doubts": ["Some of these results are doubtful; see the notes after them."], "sort": "scission of its S–H bond", "lengths_at_its_top_Å": {"S–H, parting": 1.67}, "bader_charge_of_the_gas's_atoms_at_its_end_e": -0.68, "reaction_energy_eV": {"r²SCAN+rVV10": -1.89, "rev-vdW-DF2": -1.42, "optB88-vdW": -1.44, "spread": "0.47 eV (25%)"}, "vibrations": "calculated", "log10_prefactor_per_second_at_250_C": 13.1, "notes_on_the_results": {"doubts": ["Its reaction energy is that of a lower form of the product, to which no way was calculated."]}}, "other_reactions": [{"equation": "BuSH → SH* + C₄H₉*", "doubts": ["Some of these results are doubtful; see the notes after them."], "r²SCAN+rVV10": {"reaction_energy_eV": -1.34}, "notes_on_the_results": {"doubts": ["At 250 °C its product mostly falls back.", "Its reaction energy is that of a lower form of the product, to which no way was calculated."]}}]}, "ZrO₂": {"cell": "1.33 nm², 126 atoms before the gas, 1×1 k-points and 540 eV", "doubts": ["Some of these results are doubtful; see the notes after them."], "whole_molecule": {"held_by": "1 bond between its S and the face's Zr and 1 hydrogen bond between its H and the face's O", "shortest_distances_Å": {"its S to the face's Zr": 2.84, "its H to the face's O": 1.76}, "its_most_stretched_bond": "S–H, by 3%", "bader_charge_of_the_bound_molecule_e": 0.04, "binding_energy_eV": {"r²SCAN+rVV10": -1.14, "rev-vdW-DF2": -1.01, "optB88-vdW": -1.18, "HSE06-D3(BJ)": -1.36, "ωB97M-V": -1.11, "spread": "0.35 eV (31%)"}, "vibrations": "calculated", "desorption": {"log10_prefactor_per_second_at_250_C": 17.8, "log10_rate_constant_per_second": {"r²SCAN+rVV10": [5.2, 7.6, 9.2], "rev-vdW-DF2": [6.8, 8.9, 10.3], "optB88-vdW": [4.8, 7.3, 9.0], "HSE06-D3(BJ)": [2.6, 5.5, 7.5], "ωB97M-V": [5.6, 8.0, 9.6], "spread": [4.2, 3.4, 2.8]}}}, "fastest_reaction_by_r²SCAN+rVV10_at_250_C": {"equation": "OH* + BuSH → SBu* + H₂O", "sort": "condensation of its S–H with the face's O–H group", "reaction_energy_with_the_by_product_in_the_gas_eV": {"r²SCAN+rVV10": -0.15, "rev-vdW-DF2": -0.1, "optB88-vdW": -0.18, "HSE06-D3(BJ)": -0.51, "ωB97M-V": -0.18, "spread": "0.41 eV (273%)"}, "the_same_with_the_product_settled_to_a_lower_form_which_the_rates_do_not_use_eV": {"r²SCAN+rVV10": -0.37, "rev-vdW-DF2": -0.31, "optB88-vdW": -0.4, "HSE06-D3(BJ)": -0.7, "ωB97M-V": -0.41, "spread": "0.39 eV (105%)"}, "desorption_barrier_of_the_by_product_eV": {"r²SCAN+rVV10": 1.13, "rev-vdW-DF2": 1.0, "optB88-vdW": 1.06, "HSE06-D3(BJ)": 1.04, "ωB97M-V": 1.07, "spread": "0.13 eV (12%)"}, "vibrations": "calculated", "notes_on_the_results": {"doubts": ["No barrier was found on the path to its product."]}}, "other_reactions": [{"equation": "BuSH → SBu* + H*, by S–H scission", "doubts": ["Some of these results are doubtful; see the notes after them."], "r²SCAN+rVV10": {"reaction_energy_eV": -1.33}, "notes_on_the_results": {"doubts": ["At 250 °C its product mostly falls back.", "Its reaction energy is that of a lower form of the product, to which no way was calculated."]}}], "notes_on_the_results": {"doubts": ["The face has rearranged under the bound molecule, in that 1 of its Zr–O bonds parted. The binding includes that, and no barrier to it was searched for."]}}}, "inhibitor_layers": {"Cu(111)": {"form": "a layer of C₄H₉S from BuSH, held by S–Cu bonds (BuSH → C₄H₉S* + ½ H₂)", "molecules_in_the_cell": 9, "molecules_per_nm2": 6.1, "height_Å": 7.9, "bonds_to_the_face": {"S–Cu": {"for_each_molecule": 3.0, "mean_Å": 2.31}}, "share_of_the_face_hidden_from_above": 0.97, "widest_opening_from_above_Å": 0.4, "widest_opening_with_one_missing_Å": 2.2, "energy_of_adding_the_first_eV": {"r²SCAN+rVV10": -1.59, "optB88-vdW": -1.23}, "loss_by_heat": {"equation": "C₄H₉S* → C₄H₉* + S*", "doubts": ["Some of these results are doubtful; see the notes after them."], "reaction_energy_eV": {"r²SCAN+rVV10": 1.39, "rev-vdW-DF2": 1.29, "optB88-vdW": 1.25, "spread": "0.14 eV (10%)"}, "vibrations": "calculated and estimated", "log10_rate_of_crossing_its_top_per_molecule_per_second": {"r²SCAN+rVV10": [-5.1, -1.6, 0.7], "rev-vdW-DF2": [-3.7, -0.5, 1.7], "optB88-vdW": [-3.4, -0.3, 1.9], "spread": [1.7, 1.3]}, "notes_on_the_results": {"doubts": ["By r²SCAN+rVV10 at 250 °C its product mostly falls back, so its rate of crossing is an upper limit on its decomposing by this path.", "In C₄H₉S* → C₄H₉* + S* nothing was followed to the gas. Its products lie where the path ended, which may be far above their lowest places. So the molecule may decompose nearly as fast as it crosses that top."]}}, "loss_by_H₂O": {"equation": "C₄H₉S* + H₂O → BuSH + OH*", "doubts": ["Some of these results are doubtful; see the notes after them."], "reaction_energy_with_the_by_product_in_the_gas_eV": {"r²SCAN+rVV10": 1.75, "rev-vdW-DF2": 1.65, "optB88-vdW": 1.76, "spread": "0.11 eV (6%)"}, "the_same_with_the_product_settled_to_a_lower_form_which_the_rates_do_not_use_eV": {"r²SCAN+rVV10": 1.51, "rev-vdW-DF2": 1.42, "optB88-vdW": 1.52, "spread": "0.10 eV (7%)"}, "vibrations": "calculated", "notes_on_the_results": {"doubts": ["A stretch of its way has no located saddle, and a higher one may lie there.", "This is of H₂O's binding. No bound state of the whole molecule was found."]}}}, "ZrO₂": {"form": "a layer of C₄H₉S from BuSH, held by S–Zr bonds, in place of some of the face's OH (BuSH + OH* → C₄H₉S* + H₂O)", "height_Å": 4.5, "bonds_to_the_face": {"S–Zr": {"for_each_molecule": 1.8, "mean_Å": 2.69}}, "share_of_the_face_hidden_from_above": 0.85, "widest_opening_from_above_Å": 2.2, "widest_opening_with_one_missing_Å": 3.6, "face's_protons_left_in_the_cell": {"O–H": 2}, "energy_of_adding_the_first_eV": {"r²SCAN+rVV10": -0.37, "rev-vdW-DF2": -0.32, "optB88-vdW": -0.41, "HSE06-D3(BJ)": -0.7, "ωB97M-V": -0.4, "spread": "0.38 eV (103%)"}, "loss_by_heat": {"equation": "C₄H₉S* + H* → BuSH", "doubts": ["Some of these results are doubtful; see the notes after them."], "note": "In r²SCAN+rVV10 its top is crossed far faster than this, and the rate is set by the escape of what leaves.", "reaction_energy_with_the_by_product_adsorbed_eV": {"r²SCAN+rVV10": 0.92, "rev-vdW-DF2": 0.84, "optB88-vdW": 0.81, "HSE06-D3(BJ)": 1.05, "ωB97M-V": 1.01, "spread": "0.24 eV (26%)"}, "reaction_energy_with_the_by_product_in_the_gas_eV": {"r²SCAN+rVV10": 2.0, "rev-vdW-DF2": 1.76, "optB88-vdW": 1.96, "HSE06-D3(BJ)": 2.24, "ωB97M-V": 2.14, "spread": "0.48 eV (24%)"}, "vibrations": "calculated", "log10_rate_per_molecule_per_second": {"r²SCAN+rVV10": [-3.4, 0.8, 3.7], "rev-vdW-DF2": [-0.5, 3.1, 5.6], "optB88-vdW": [-2.9], "HSE06-D3(BJ)": [-6.2, -1.4, 1.8], "ωB97M-V": [-5.0, -0.5, 2.5]}, "notes_on_the_results": {"doubts": ["The step C₄H₉S* + H* → BuSH uses up a cell's 2 remaining acidic H, so by itself it can take at most 2 of its 4 molecules, and only thins the layer.", "The layer is crowded, in that its weakest molecule gains 0.4 eV less than a lone one in r²SCAN+rVV10. Any one molecule's loss can relieve that, so a fast loss may only thin the layer."]}}, "loss_by_H₂O": {"equation": "C₄H₉S* + H₂O → BuSH + OH*", "doubts": ["Some of these results are doubtful; see the notes after them."], "note": "In r²SCAN+rVV10 its top is crossed far faster than this, and the rate is set by the escape of what leaves.", "reaction_energy_with_the_by_product_adsorbed_eV": {"r²SCAN+rVV10": -0.5, "rev-vdW-DF2": -0.42, "optB88-vdW": -0.5, "HSE06-D3(BJ)": -0.25, "ωB97M-V": -0.48, "spread": "0.25 eV (50%)"}, "reaction_energy_with_the_by_product_in_the_gas_eV": {"r²SCAN+rVV10": 0.52, "rev-vdW-DF2": 0.51, "optB88-vdW": 0.68, "HSE06-D3(BJ)": 0.9, "ωB97M-V": 0.6, "spread": "0.39 eV (75%)"}, "vibrations": "calculated", "notes_on_the_results": {"doubts": ["The layer is crowded, in that its weakest molecule gains 0.4 eV less than a lone one in r²SCAN+rVV10. Any one molecule's loss can relieve that, so a fast loss may only thin the layer."]}}}}, "precursor_on_a_full_layer": {"Cu(111)": {"note": "These take the layer as given, though r²SCAN+rVV10 doesn't show it to stay at 350 °C.", "cell": "1.48 nm², with 234 atoms in the slab and its layer, 2×2 k-points and a cutoff of 510 eV", "not_searched": ["The products of scission of its Zr–NMe₂ bond didn't keep their bonds as DFT relaxed them."], "whole_molecule": {"held_by": "no bond or hydrogen bond, going by distances", "shortest_distances_Å": {"its H to an inhibitor's H": 2.26}, "height_of_its_Zr_above_the_undisturbed_layer's_highest_heavy_atom_Å": 4.5, "bader_charge_of_the_bound_molecule_e": 0.01, "binding_energy_eV": {"r²SCAN+rVV10": -0.46, "rev-vdW-DF2": -0.43, "optB88-vdW": -0.68, "spread": "0.25 eV (54%)"}, "vibrations": "estimated", "desorption": {"log10_rate_constant_per_second": {"r²SCAN+rVV10": ["at once", "at once", "at once"], "rev-vdW-DF2": ["at once", "at once", "at once"], "optB88-vdW": [12.2, "at once", "at once"]}}}}, "ZrO₂": {"note": "These take the layer as given, though r²SCAN+rVV10 doesn't show it to stay at 250 or 350 °C.", "cell": "1.33 nm², with 174 atoms in the slab and its layer, 1×1 k-points and a cutoff of 540 eV", "not_searched": ["The products of scission of its Zr–NMe₂ bond didn't keep their bonds as DFT relaxed them."], "whole_molecule": {"held_by": "bonding of its N to the face's Zr and bonding of its Zr to an inhibitor's S", "shortest_distances_Å": {"its Zr to an inhibitor's S": 2.84, "its N to the face's Zr": 2.45}, "height_of_its_Zr_above_the_undisturbed_layer's_highest_heavy_atom_Å": -1.8, "bader_charge_of_the_bound_molecule_e": 0.03, "binding_energy_eV": {"r²SCAN+rVV10": -1.08, "rev-vdW-DF2": -0.71, "optB88-vdW": -1.16, "HSE06-D3(BJ)": -1.08, "ωB97M-V": -1.31, "spread": "0.60 eV (56%)"}, "vibrations": "estimated", "desorption": {"log10_rate_constant_per_second": {"r²SCAN+rVV10": ["at once", "at once", "at once"], "rev-vdW-DF2": ["at once", "at once", "at once"], "optB88-vdW": [12.0, "at once", "at once"], "HSE06-D3(BJ)": ["at once", "at once", "at once"], "ωB97M-V": [10.2, 13.0, "at once"]}}}, "fastest_reaction_by_r²SCAN+rVV10_at_250_C": {"equation": "[C₄H₉S]* + Zr(NMe₂)₄ → NMe₂* + [C₄H₉S]Zr(NMe₂)₃, where the inhibitor's group is in square brackets", "doubts": ["Some of these results are doubtful; see the notes after them."], "sort": "an attack at the S that anchors the inhibitor, with a ligand going to the face's Zr", "vibrations": "estimated", "notes_on_the_results": {"doubts": ["Its energy rises all the way to its products, with no transition state.", "The surface without what leaves was built afresh from the undisturbed layer, which gave a lower form than the search's own. No path to that form was searched.", "In that form its ligand is on a like atom near the one that its path reached."]}}, "other_reactions": [{"equation": "O–H* + Zr(NMe₂)₄ → O–Zr(NMe₂)₃* + HNMe₂", "doubts": ["Some of these results are doubtful; see the notes after them."], "notes_on_the_results": {"doubts": ["Its saddle wasn't followed down to the reactants and the products.", "Other bonds changed too, or an inhibitor was pushed up, and the energies include that."]}}]}}, "precursor_on_a_layer_with_one_molecule_missing": {"Cu(111)": {"note": "These take the layer as given, though r²SCAN+rVV10 doesn't show it to stay at 350 °C.", "cell": "1.48 nm², with 220 atoms in the slab and its layer, 2×2 k-points and a cutoff of 510 eV", "whole_molecule": {"held_by": "no bond or hydrogen bond, going by distances", "shortest_distances_Å": {"its H to an inhibitor's H": 2.02}, "height_of_its_Zr_above_the_undisturbed_layer's_highest_heavy_atom_Å": 2.3, "bader_charge_of_the_bound_molecule_e": 0.02, "binding_energy_eV": {"r²SCAN+rVV10": -0.69, "rev-vdW-DF2": -0.54, "optB88-vdW": -0.91, "spread": "0.37 eV (54%)"}, "vibrations": "estimated", "desorption": {"log10_rate_constant_per_second": {"r²SCAN+rVV10": [12.1, "at once", "at once"], "rev-vdW-DF2": ["at once", "at once", "at once"], "optB88-vdW": [9.4, 11.3, 12.5]}}}, "fastest_reaction_by_r²SCAN+rVV10_at_250_C": {"equation": "Zr(NMe₂)₄ → C₈H₂₃N₄Zr* + H*, by C–H scission", "doubts": ["Some of these results are doubtful; see the notes after them."], "sort": "scission of one of its C–H bonds", "lengths_at_its_top_Å": {"C–H, parting": 2.38}, "vibrations": "estimated", "log10_prefactor_per_second_at_250_C": 10.5, "notes_on_the_results": {"doubts": ["Its product has a ZrC₈H₂₃N₄ with no bond to the face or the layer. Whether that would stay wasn't calculated."]}}, "other_reactions": [{"equation": "Zr(NMe₂)₄ → Zr(NMe₂)₃* + NMe₂*", "doubts": ["Its way in between the inhibitors wasn't followed all the way from the gas, and may have a higher point.", "Some of these results are doubtful; see the notes after them."], "notes_on_the_results": {"doubts": ["At 250 °C its product mostly falls back.", "Its saddle wasn't followed down to the reactants and the products.", "Its product has a ZrC₆H₁₈N₃ with no bond to the face or the layer. Whether that would stay wasn't calculated.", "The search drew one of the face's own Cu atoms 2.2 Å up, and the energies include that. No barrier to that was calculated.", "The search drew one of the face's own Cu atoms 2.0 Å up in the products, and the energies include that. No barrier to that was calculated."]}}]}, "ZrO₂": {"note": "These take the layer as given, though r²SCAN+rVV10 doesn't show it to stay at 250 or 350 °C.", "cell": "1.33 nm², with 162 atoms in the slab and its layer, 1×1 k-points and a cutoff of 540 eV", "whole_molecule": {"held_by": "bonding of its Zr to an inhibitor's S and bonding of its N to the face's Zr", "shortest_distances_Å": {"its N to the face's Zr": 2.45, "its Zr to an inhibitor's S": 2.64}, "height_of_its_Zr_above_the_undisturbed_layer's_highest_heavy_atom_Å": -1.7, "bader_charge_of_the_bound_molecule_e": 0.02, "binding_energy_eV": {"r²SCAN+rVV10": -1.59, "rev-vdW-DF2": -1.17, "optB88-vdW": -1.62, "HSE06-D3(BJ)": -1.69, "ωB97M-V": -1.85, "spread": "0.68 eV (43%)"}, "vibrations": "estimated", "desorption": {"log10_prefactor_per_second_at_250_C": 24.2, "log10_rate_constant_per_second": {"r²SCAN+rVV10": [6.5, 9.9, 12.2], "rev-vdW-DF2": [11.5, "at once", "at once"], "optB88-vdW": [6.1, 9.6, 11.9], "HSE06-D3(BJ)": [5.3, 8.9, 11.3], "ωB97M-V": [3.3, 7.3, 10.0], "spread": [8.2, null, null]}}}, "fastest_reaction_by_r²SCAN+rVV10_at_250_C": {"equation": "O–H* + Zr(NMe₂)₄ → O–Zr(NMe₂)₃* + HNMe₂", "doubts": ["Some of these results are doubtful; see the notes after them."], "sort": "exchange of its NMe₂ with the face's O–H", "lengths_at_its_top_Å": {"O–H, parting": 1.15, "H–N, forming": 1.41, "Zr–O, forming": 2.27}, "reaction_energy_with_the_by_product_in_the_gas_eV": {"r²SCAN+rVV10": -0.77, "rev-vdW-DF2": -0.53, "optB88-vdW": -0.9, "HSE06-D3(BJ)": -1.02, "ωB97M-V": -0.9, "spread": "0.49 eV (64%)"}, "desorption_barrier_of_the_by_product_eV": {"r²SCAN+rVV10": 0.71, "rev-vdW-DF2": 0.5, "optB88-vdW": 0.64, "HSE06-D3(BJ)": 0.54, "ωB97M-V": 0.89, "spread": "0.39 eV (55%)"}, "vibrations": "calculated and estimated", "log10_prefactor_per_second_at_250_C": 12.1, "notes_on_the_results": {"doubts": ["Its saddle wasn't followed down to the reactants and the products.", "Other bonds changed too, or an inhibitor was pushed up, and the energies include that."]}}, "other_reactions": [{"equation": "[C₄H₉S]* + Zr(NMe₂)₄ → NMe₂* + [C₄H₉S]Zr(NMe₂)₃, where the inhibitor's group is in square brackets", "doubts": ["Some of these results are doubtful; see the notes after them."], "r²SCAN+rVV10": {"reaction_energy_with_the_by_product_in_the_gas_eV": 0.39}, "notes_on_the_results": {"doubts": ["It rises to its products, with no saddle.", "The surface without what leaves was built afresh from the undisturbed layer, which gave a lower form than the search's own. No path to that form was searched.", "In that form its ligand is on a like atom near the one that its path reached."]}}], "notes_on_the_results": {"doubts": ["The whole precursor binds more strongly once it has entered between the inhibitors, which is listed as a reaction."]}}}, "comparison": {"about": "These are calculated steps on ideal slabs, and no forecast of whether or where a film grows, even where the methods agree. A rule that we built on such steps called 22 of 50 published cases of selective deposition rightly (44%), where always saying “no selectivity” gets 25. What follows comes from the same states as the rates above. The precursor's uptake is how often an empty site gains it for at least a second. Where the bound molecule stays that long, every collision is assumed to count, less any that a calculated saddle before that state turns back. Otherwise it's the collisions times the chance of its likeliest reaction that leaves its central atom there. It has a range where a product can fall back or carry that atom off, or where the whole molecule, if it ignored its neighbours, would fill most sites but leaves within a second, as the further step that uses that state up takes a second or no time. Where r²SCAN+rVV10 has a by-product leave within that second, its calculated exit is the further step, and gives no range. By our own criterion the inhibitor stays where a lone molecule takes the layer's form within 100 s at 100 Pa, and then can't return to the gas within a second. A form that loses an H to a metal, or an acidic one to a bare metallic nitride's N or a metal's adsorbed O (whose hop to the metal is assumed), stays instead unless it's over 0.2 eV uphill in free energy, with that H adsorbed or gone as H₂ at 0.1 Pa, and always where we lack the H's energy. The layer is then taken to be complete, unless heat removes one of its molecules, or takes one over the top of a scission on a metal (other than a β hydrogen's), within a second, which may only thin it, and the precursor then has no rate. Nor has it where a form that wouldn't last crosses such a top, or loses one of two fragments other than H, sooner than it returns to the gas. Otherwise, where no form stays the surface is taken to be clean, though a few molecules may still break there, and where only another form does, whose layer wasn't calculated, the precursor has no rate. A layer is full by our own cut-off on what a further molecule gains, and a missing molecule's site is as it was before the inhibitor came. Further bonds, cross-links and reactions of a molecule's leftover ligands are left out, and only a few sorts of loss were searched. A form that has given off a by-product is assumed not to return, though on a hydroxylated oxide it might, by taking a neighbouring OH's proton.", "the_inhibitor's_fate": {"Cu(111)": {"r²SCAN+rVV10": ["stays", "stays", "may decompose"], "rev-vdW-DF2": ["stays", "stays", "may decompose"], "optB88-vdW": ["stays", "stays", "thins or decomposes"]}, "ZrO₂": {"r²SCAN+rVV10": ["stays", "is thinned by heat", "is thinned by heat"], "rev-vdW-DF2": ["stays", "is thinned by heat", "is thinned by heat"], "optB88-vdW": ["stays", "is thinned by heat", "is thinned by heat"], "HSE06-D3(BJ)": ["stays", "stays", "is thinned by heat"], "ωB97M-V": ["stays", "stays", "is thinned by heat"]}}, "log10_of_the_precursor's_uptake_on_Cu(111)_over_that_on_ZrO₂": {"without the inhibitor": {"r²SCAN+rVV10": [0.0, 0.0, 0.0], "rev-vdW-DF2": [-0.1, -1.1, -2.2], "optB88-vdW": [0.0, -0.1, -0.9], "spread": [0.1, 1.1, 2.2]}}, "at_250_C": {"the inhibitor": "By r²SCAN+rVV10, on Cu(111) the inhibitor stays, and on ZrO₂ it is thinned by heat. On Cu(111) heat breaks up a better-held molecule of the layer in very roughly 10^2 s (C₄H₉S* → C₄H₉* + S*, +1.4 eV), though its fragments lie so high, where its path ended, that they would nearly always rejoin. What that leaves can differ from the calculated gap. On ZrO₂ heat removes a better-held molecule of the layer in about 10^-1 s (C₄H₉S* + H* → BuSH, +2.0 eV), but that uses up the acidic H, and so only thins it. What that leaves can differ from the calculated gap. On ZrO₂ H₂O removes a better-held molecule of the layer in about 10^-3 s (C₄H₉S* + H₂O → BuSH + OH*, +0.5 eV). What that leaves can differ from the calculated gap. By HSE06-D3(BJ) and ωB97M-V, on ZrO₂ it stays.", "without the inhibitor": "By r²SCAN+rVV10, on Cu(111) the precursor is taken up by reacting (Zr(NMe₂)₄ → C₈H₂₃N₄Zr* + H*, by C–H scission), at about 10^4 s⁻¹. On Cu(111) that holds only if the H that it loses doesn't return. On ZrO₂ the precursor binds by 3.1 eV and stays, and is assumed to be taken up at every collision, which is an upper limit, as any barrier on its way in is left out. On ZrO₂ the face has to rearrange to reach its bound state. Its calculated uptake is within tenfold on the two by r²SCAN+rVV10 and optB88-vdW, but at least tenfold faster on ZrO₂ by rev-vdW-DF2. It's over 1 s⁻¹ on both by all 3 methods."}}, "run_times": {"about": "Measured hours of all the calculations that this pair draws on, most of which other records share. A card is a GPU.", "programs": ["dft", "dft", "PET-MAD-S 1.6.0", "dft-python", "simple-dftd3 1.7"], "r²SCAN+rVV10": {"core_hours": 2185.16}, "rev-vdW-DF2": {"core_hours": 298.37}, "optB88-vdW": {"core_hours": 280.64}, "HSE06-D3(BJ)": {"core_hours": 115.07, "card_hours": 0.16}, "ωB97M-V": {"core_hours": 618.82, "card_hours": 0.36}, "searches, and other runs": {"core_hours": 1448.07, "card_hours": 0.36}}}